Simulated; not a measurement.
{"formula": "C18H18N2O", "space_group": "P-1", "property": "orbital make-up of the electronic states", "method": {"name": "r²SCAN+rVV10, with Löwdin's projections of the states", "program": "our DFT code", "known_error": "In our tests on 61 crystals, our DFT code and VASP agreed within 0.05 eV on a centre and 1 point on a share nine times in ten, but another choice of orbitals often changes a share by 10 to 60% of itself, and typically moves a centre by 0.1 eV, or by 0.3 for an early metal's d and 0.7 for a metal's p."}, "notes": ["Our DFT code projects the states on free atoms' orbitals, made orthogonal by Löwdin's method, and our own script averages over energy, so counts and shares are approximate.", "A shell's centre is the mean energy of the middle 80% of its filled states, over all its element's atoms, and its marks are the means around their 10% and 90% points. Its count includes its share of the bonds, so a formally empty shell has one too.", "Energies are from the valence-band top, and states are counted down to −12 eV. A shell may have gaps between its marks, so its centre is a mean and needn't be a level. Weight in a distant band can pull a mark far out, and the centre too.", "The shares of the highest filled and the lowest empty state are means over any states that are degenerate with them. Those within 0.3 eV can differ, since a flatter band nearby can outweigh that state.", "The rest of the states lies in shells that aren't named, such as most elements' outer s, or in no orbital, as between the atoms.", "The remaining notes are on the crystal's structure and ground state.", "In a crystal of molecules, the gap in r²SCAN+rVV10 was typically 35 to 45% narrower than by G₀W₀ in our tests."], "caution": "Some of these results are doubtful; see the notes after them.", "values": {"filled_shells": {"C 2p": {"electrons_per_atom": 2.8, "centre_eV": -5.46, "lower_mark_eV": -9.7, "upper_mark_eV": -1.6}, "H 1s": {"electrons_per_atom": 0.7, "centre_eV": -6.01, "lower_mark_eV": -9.8, "upper_mark_eV": -3.7}, "O 2p": {"electrons_per_atom": 4.1, "centre_eV": -5.25, "lower_mark_eV": -8.8, "upper_mark_eV": -1.7}, "N 2p": {"electrons_per_atom": 3.4, "centre_eV": -4.92, "lower_mark_eV": -10.3, "upper_mark_eV": -1.7}}, "shares_within_0.3_eV_of_the_valence_band_top_percent": {"C 2p": 88, "H 1s": 6, "N 2p": 5, "the rest": 1}, "shares_within_0.3_eV_of_the_conduction_band_bottom_percent": {"C 2p": 78, "N 2p": 14, "H 1s": 2, "the rest": 5}, "shares_of_the_highest_filled_state_percent": {"C 2p": 88, "N 2p": 6, "H 1s": 5, "the rest": 1}, "shares_of_the_lowest_empty_state_percent": {"C 2p": 77, "N 2p": 14, "H 1s": 3, "the rest": 6}}, "structure": {"cell": {"a": 7.601, "b": 9.343, "c": 10.348, "alpha": 108.51, "beta": 91.97, "gamma": 91.7}, "sites": [["C", "2i", 0.0121, 0.1784, 0.1574], ["C", "2i", 0.0311, 0.0859, 0.239], ["C", "2i", 0.1525, 0.2734, 0.146], ["C", "2i", 0.1711, 0.7511, 0.199], ["C", "2i", 0.1813, 0.3122, 0.6084], ["C", "2i", 0.184, 0.4503, 0.7118], ["C", "2i", 0.1923, 0.0902, 0.3083], ["C", "2i", 0.2145, 0.8403, 0.343], ["C", "2i", 0.267, 0.0397, 0.5286], ["C", "2i", 0.2726, 0.1914, 0.6268], ["C", "2i", 0.2699, 0.7958, 0.4516], ["C", "2i", 0.2771, 0.4715, 0.8351], ["C", "2i", 0.2848, 0.9106, 0.9049], ["C", "2i", 0.3118, 0.2743, 0.2155], ["C", "2i", 0.3003, 0.6401, 0.454], ["C", "2i", 0.3339, 0.1821, 0.2968], ["C", "2i", 0.3672, 0.2144, 0.7513], ["C", "2i", 0.3693, 0.3524, 0.8539], ["H", "2i", 0.0775, 0.984, 0.7466], ["H", "2i", 0.0316, 0.7533, 0.1702], ["H", "2i", 0.1041, 0.2975, 0.5149], ["H", "2i", 0.1099, 0.5417, 0.6973], ["H", "2i", 0.1333, 0.344, 0.0818], ["H", "2i", 0.2458, 0.7928, 0.1291], ["H", "2i", 0.2061, 0.5572, 0.3863], ["H", "2i", 0.2551, 0.0293, 0.9519], ["H", "2i", 0.2028, 0.6338, 0.1828], ["H", "2i", 0.2748, 0.5792, 0.9153], ["H", "2i", 0.3194, 0.8908, 0.7992], ["H", "2i", 0.2884, 0.6347, 0.5571], ["H", "2i", 0.3937, 0.8822, 0.9624], ["H", "2i", 0.4206, 0.348, 0.2067], ["H", "2i", 0.4327, 0.605, 0.4222], ["H", "2i", 0.4579, 0.1792, 0.3505], ["H", "2i", 0.4388, 0.1213, 0.7649], ["H", "2i", 0.4425, 0.367, 0.9495], ["O", "2i", 0.1391, 0.8144, 0.9127], ["N", "2i", 0.2135, 0.9967, 0.3926], ["N", "2i", 0.3006, 0.9191, 0.5649]], "relaxed_in": "r²SCAN+rVV10", "starting_structure": "a measured one from the Crystallography Open Database"}, "ground_state": {"method": "r²SCAN+rVV10", "program": "our DFT code", "energy_above_hull_meV_per_atom": 170, "magnetic_order": "none"}, "notes_on_the_results": {"notes": ["What a shell has below the lowest energy that is counted, as in the 2s bands of N, O and F, is left out, so its count can be short. That limit may run through a band here, so the marks and centres of N 2p may depend on it.", "The remaining notes are on the crystal's structure and ground state.", "Its volume ends 8% smaller than in the measured structure from which it began. The calculation leaves out thermal and zero-point expansion."]}, "run_times": {"this_property": ["Our DFT code, r²SCAN+rVV10 single point with density of states (78 atoms, 36 k-points, 336-point k-mesh for the density of states): 4.9 min on 16 vCPUs (Intel Xeon)."]}}